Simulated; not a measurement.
{"material": "amorphous SiO₂/largely crystalline HfO₂ with an oxide layer of 75% Ga and 25% Ba", "family": "dipole layers between amorphous silica and largely crystalline hafnia", "design": {"dopant": "Ga", "codopant": "Ba", "share": 25}, "added_cations_1e14_per_cm2": {"Ba": 1.81, "Ga": 5.44}, "method": "Learned potentials made this structure. NEP89 quenched the two films, and PET-MAD relaxed them, and then, with every mass set to 25 u, melted the middle of the stack at 5000 K, held it at 3200 K for 4.5 ps, cooled it to 1400 K in 9 ps and then to 100 K, and relaxed it. r²SCAN at 500 eV (PAW, Γ point, dipole correction) then relaxed it for up to 12 steps, towards 0.12 eV/Å. Atoms tagged 0 stayed where the potentials put them, and those tagged 2 moved as one body. The undoped stacks' and crystalline oxides' values were calculated beforehand in the DFT code, with the same PAW files. A threshold shift is the vacuum step of a blank, which is the same stack with a layer of HfO₂, less this stack's.", "check_against_measurements": "This method missed its check: for six elements, differences between mean shifts were 0.32 V off, where 0.25 was allowed and predicting no change gives 0.44. That supports a large change's direction, and not its size. The other quantities are unchecked. No measured shift was compared for Ba. No measured shift was compared for Ga.", "limits": "There is no silicon channel, gate metal or fixed charge, and the layer was put at the interface by hand. The potentials have no explicit long-range electrostatics. PET-MAD's energies favour large dipoles more than r²SCAN's do, so it probably exaggerates differences between layers. The slab's free faces can set its gap. The melt's height is fixed by an assumed volume for each oxide, which the added thickness mostly repeats.", "note": "This is one small glass. Its step scatters from glass to glass by 0.6 to 1.2 V, depending on the layer, so only the mean of many is a prediction. A state's shares are as the DFT code divides it among the atoms, and another division would give other shares.", "zero_of_the_shifts": "The blank only adds HfO₂ to HfO₂, which should shift nothing, yet its vacuum step lies 0.26 ± 0.05 V from that of the stack with no layer, for an unknown cause. So the zero of these shifts is unsure by about that much, and those from the blank were mostly more negative than the measured ones.", "threshold_shift_of_all_cells_V": {"mean": -0.39, "standard_error": 0.079, "cells": 128, "mean_from_the_stack_with_no_layer": -0.126}, "r2SCAN": {"vacuum_step_hafnia_less_silica_eV": -0.804, "slab_gap_eV": 4.354, "highest_filled_state_shares": {"O": 0.95, "Si": 0.01, "Hf": 0.04, "Ga": 0.0, "Ba": 0.0}, "lowest_empty_state_shares": {"O": 0.56, "Si": 0.03, "Hf": 0.25, "Ga": 0.14, "Ba": 0.02}, "threshold_shift_V": -0.815, "largest_force_left_eV_per_angstrom": 0.074, "dopants": {"Ba": {"effective_coordination_number": 6.7, "oxygen_bond_angstrom": 2.743, "share_of_its_oxygens_on_Si": 0.53, "share_of_its_oxygens_on_Hf": 0.4}, "Ga": {"effective_coordination_number": 4.47, "oxygen_bond_angstrom": 1.89, "share_of_its_oxygens_on_Si": 0.16, "share_of_its_oxygens_on_Hf": 0.79}}, "Si_O_Si_bridges": 45, "oxygens_on_one_Si": 6, "O_O_bonds": 0}, "structure_from_the_learned_potentials": {"cell_angstrom": [10.5, 10.5, 29.0], "elements": "O O O O O O Si Si O Si Si O Si Si O O O Si O O O O O Si O Si O O O O O O Si O O Si Si Si O Si O O O O Si O O O Si O O Si Si Si O Si O O O Si O Si O O O Si O O O Si O O O Hf O Hf O O Hf O O O O O Hf Hf O O O O O O Hf O Hf O O O O Hf O O O O O O Hf Hf Hf Hf O O Hf O O O Hf Hf O O O Hf O O O Hf Hf Hf O Hf O O O Hf Hf O O Hf O O O O O Hf Ga O O Ga O Ba O O O Ba Ga Ga O O Ga O Ga O O", "tags": "0100101101011100000011111000011001011101100101010000111000100011111111112112211222121222121121121111222111121211222221222121222221211211121121111111111111111111111", "positions_angstrom": [[6.141, 8.973, 7.446], [10.051, 3.933, 11.978], [9.391, 1.949, 9.206], [10.166, 5.298, 6.4], [1.121, 7.864, 10.022], [6.963, 2.756, 8.559], [8.328, 3.192, 9.318], [10.056, 10.365, 12.596], [1.742, 6.793, 5.628], [4.25, 9.796, 10.751], [8.683, 5.002, 7.006], [9.043, 0.295, 11.349], [8.486, 3.738, 12.29], [4.028, 7.193, 11.84], [5.403, 3.307, 6.601], [3.148, 7.397, 7.805], [1.824, 9.548, 8.129], [3.17, 6.574, 6.4], [3.683, 3.306, 8.579], [4.172, 9.455, 9.196], [5.981, 1.974, 13.458], [8.445, 2.634, 13.486], [4.832, 8.559, 11.597], [3.16, 3.49, 10.146], [3.974, 6.494, 10.381], [0.199, 6.823, 6.151], [8.494, 9.266, 6.722], [4.538, 7.1, 5.672], [6.724, 8.22, 5.151], [2.642, 2.07, 10.703], [1.707, 4.599, 13.335], [7.877, 6.436, 6.785], [0.592, 8.653, 8.716], [1.914, 4.459, 10.658], [10.077, 9.801, 9.2], [9.04, 0.403, 9.719], [1.049, 7.712, 11.63], [4.981, 0.818, 12.926], [7.638, 0.006, 8.961], [6.702, 6.303, 12.427], [5.166, 0.53, 11.328], [3.407, 5.007, 6.652], [8.854, 4.558, 8.58], [0.303, 6.301, 11.858], [5.357, 8.448, 6.089], [9.311, 10.304, 14.008], [4.016, 9.436, 6.431], [3.436, 1.432, 13.072], [8.147, 7.855, 5.94], [7.968, 3.675, 6.321], [6.979, 1.038, 6.613], [7.304, 10.127, 7.434], [2.31, 1.034, 11.909], [5.198, 5.471, 10.092], [3.567, 2.473, 16.125], [4.506, 4.257, 7.568], [0.11, 7.644, 7.552], [5.345, 5.358, 8.481], [7.51, 4.912, 12.912], [3.329, 9.028, 7.88], [9.567, 7.525, 5.172], [6.842, 2.643, 6.949], [7.858, 3.348, 10.859], [1.436, 2.394, 17.593], [7.364, 7.45, 13.243], [7.235, 2.291, 14.49], [4.573, 4.081, 10.795], [2.524, 7.466, 12.338], [6.557, 6.028, 10.789], [0.914, 4.805, 11.931], [0.23, 8.914, 12.293], [2.734, 10.093, 11.295], [10.345, 3.594, 23.847], [3.411, 9.203, 18.589], [8.118, 8.226, 18.991], [10.343, 10.284, 22.322], [5.094, 9.166, 22.034], [3.948, 10.052, 16.705], [4.917, 6.46, 19.67], [5.093, 6.444, 21.835], [5.094, 3.915, 22.025], [6.841, 3.595, 23.844], [3.239, 2.486, 19.468], [8.593, 9.17, 22.029], [5.169, 1.626, 19.756], [6.843, 5.033, 22.315], [10.346, 6.4, 23.787], [10.341, 1.151, 23.799], [4.354, 5.672, 17.888], [1.592, 9.165, 22.03], [2.323, 7.886, 17.189], [3.139, 7.678, 19.802], [1.592, 7.692, 23.419], [3.505, 0.028, 20.126], [6.804, 2.386, 17.343], [8.594, 3.92, 22.033], [8.681, 2.7, 17.846], [10.324, 5.262, 20.241], [7.529, 1.139, 15.614], [2.387, 0.883, 16.421], [5.101, 1.194, 21.838], [8.593, 6.447, 21.832], [3.34, 8.84, 23.849], [6.787, 5.709, 20.064], [5.013, 6.261, 12.784], [8.455, 0.138, 18.18], [5.36, 9.151, 15.586], [1.593, 2.446, 23.424], [8.683, 6.423, 19.644], [5.093, 7.694, 23.422], [3.394, 5.217, 20.254], [1.581, 10.134, 15.174], [10.345, 5.031, 22.316], [3.344, 6.398, 23.791], [1.598, 6.442, 21.833], [10.342, 8.842, 23.846], [3.343, 10.279, 22.321], [10.29, 3.958, 17.854], [6.842, 6.401, 23.79], [6.844, 8.843, 23.848], [8.594, 1.199, 21.838], [1.528, 1.383, 19.614], [1.595, 3.912, 22.029], [10.315, 10.476, 20.089], [3.344, 3.592, 23.846], [3.344, 5.03, 22.316], [8.592, 7.697, 23.417], [5.095, 2.447, 23.42], [3.346, 1.15, 23.79], [8.696, 1.499, 19.713], [1.589, 1.192, 21.841], [9.968, 9.106, 16.725], [5.829, 0.683, 18.025], [6.844, 10.285, 22.323], [3.27, 3.738, 17.737], [1.78, 10.44, 18.16], [0.109, 7.674, 19.299], [8.594, 2.446, 23.424], [6.972, 2.518, 19.745], [8.945, 5.483, 17.938], [6.848, 1.152, 23.798], [6.758, 0.007, 20.275], [10.386, 4.306, 15.896], [1.554, 6.333, 19.729], [6.843, 9.564, 18.66], [0.81, 0.97, 12.472], [6.692, 3.437, 15.515], [1.153, 5.261, 15.019], [10.423, 2.584, 19.705], [8.46, 6.493, 15.443], [5.146, 10.064, 13.886], [5.327, 8.371, 18.588], [0.567, 7.002, 15.004], [4.24, 3.995, 14.01], [8.671, 10.093, 15.734], [3.518, 6.621, 16.556], [4.734, 7.35, 15.444], [2.806, 5.077, 15.866], [9.763, 9.216, 18.662], [1.587, 4.962, 18.26], [1.056, 8.523, 15.888], [5.211, 3.226, 18.168], [7.237, 8.976, 16.147]]}, "structure_after_r2SCAN": {"cell_angstrom": [10.5, 10.5, 29.0], "elements": "O O O O O O Si Si O Si Si O Si Si O O O Si O O O O O Si O Si O O O O O O Si O O Si Si Si O Si O O O O Si O O O Si O O Si Si Si O Si O O O Si O Si O O O Si O O O Si O O O Hf O Hf O O Hf O O O O O Hf Hf O O O O O O Hf O Hf O O O O Hf O O O O O O Hf Hf Hf Hf O O Hf O O O Hf Hf O O O Hf O O O Hf Hf Hf O Hf O O O Hf Hf O O Hf O O O O O Hf Ga O O Ga O Ba O O O Ba Ga Ga O O Ga O Ga O O", "tags": "0100101101011100000011111000011001011101100101010000111000100011111111112112211222121222121121121111222111121211222221222121222221211211121121111111111111111111111", "positions_angstrom": [[6.141, 8.973, 7.446], [10.11, 4.009, 11.737], [9.391, 1.949, 9.206], [10.166, 5.298, 6.4], [1.166, 7.896, 10.017], [6.963, 2.756, 8.559], [8.33, 3.19, 9.309], [10.117, 10.445, 12.586], [1.742, 6.793, 5.628], [4.272, 9.883, 10.716], [8.683, 5.002, 7.006], [9.076, 0.33, 11.347], [8.577, 3.839, 12.182], [4.116, 7.301, 11.82], [5.403, 3.307, 6.601], [3.148, 7.397, 7.805], [1.824, 9.548, 8.129], [3.17, 6.574, 6.4], [3.683, 3.306, 8.579], [4.172, 9.455, 9.196], [6.107, 2.154, 13.201], [8.595, 2.746, 13.377], [4.878, 8.687, 11.594], [3.163, 3.571, 10.114], [4.051, 6.611, 10.358], [0.199, 6.823, 6.151], [8.494, 9.266, 6.722], [4.538, 7.1, 5.672], [6.724, 8.22, 5.151], [2.634, 2.203, 10.754], [1.803, 4.606, 13.13], [7.877, 6.436, 6.785], [0.592, 8.653, 8.716], [1.925, 4.595, 10.462], [10.077, 9.801, 9.2], [9.045, 0.405, 9.722], [1.111, 7.782, 11.632], [5.107, 0.954, 12.774], [7.638, 0.006, 8.961], [6.835, 6.42, 12.295], [5.193, 0.653, 11.174], [3.407, 5.007, 6.652], [8.854, 4.558, 8.58], [0.35, 6.374, 11.845], [5.357, 8.448, 6.089], [9.4, 10.411, 14.006], [4.016, 9.436, 6.431], [3.54, 1.479, 13.033], [8.147, 7.855, 5.94], [7.968, 3.675, 6.321], [6.979, 1.038, 6.613], [7.304, 10.127, 7.434], [2.357, 1.112, 11.915], [5.224, 5.536, 10.078], [3.724, 2.622, 15.881], [4.506, 4.257, 7.568], [0.11, 7.644, 7.552], [5.345, 5.358, 8.481], [7.661, 5.051, 12.805], [3.329, 9.028, 7.88], [9.567, 7.525, 5.172], [6.842, 2.643, 6.949], [7.838, 3.376, 10.83], [1.58, 2.549, 17.33], [7.523, 7.613, 13.006], [7.317, 2.424, 14.294], [4.564, 4.169, 10.786], [2.602, 7.542, 12.313], [6.629, 6.072, 10.683], [0.967, 4.88, 11.773], [0.3, 8.997, 12.274], [2.761, 10.191, 11.253], [10.552, 3.744, 23.507], [3.571, 9.348, 18.296], [8.337, 8.408, 18.741], [10.55, 10.434, 21.982], [5.3, 9.316, 21.694], [4.063, 10.242, 16.436], [5.126, 6.619, 19.33], [5.299, 6.594, 21.495], [5.301, 4.064, 21.685], [7.048, 3.745, 23.505], [3.4, 2.636, 19.188], [8.8, 9.319, 21.689], [5.333, 1.775, 19.44], [7.05, 5.183, 21.975], [10.552, 6.55, 23.447], [10.548, 1.301, 23.459], [4.574, 5.827, 17.548], [1.799, 9.314, 21.69], [2.49, 8.008, 16.941], [3.349, 7.83, 19.524], [1.799, 7.842, 23.079], [3.713, 0.185, 19.803], [6.96, 2.578, 17.094], [8.801, 4.069, 21.693], [8.873, 2.848, 17.531], [10.525, 5.386, 19.882], [7.53, 1.257, 15.401], [2.509, 1.044, 16.132], [5.308, 1.343, 21.498], [8.8, 6.596, 21.492], [3.547, 8.99, 23.509], [6.989, 5.872, 19.738], [5.157, 6.371, 12.702], [8.698, 0.311, 17.761], [5.548, 9.364, 15.444], [1.8, 2.595, 23.084], [8.883, 6.59, 19.341], [5.299, 7.843, 23.082], [3.608, 5.356, 19.898], [1.723, 10.255, 14.91], [10.552, 5.181, 21.976], [3.55, 6.547, 23.451], [1.804, 6.591, 21.493], [10.548, 8.991, 23.506], [3.55, 10.428, 21.981], [10.449, 4.132, 17.622], [7.049, 6.551, 23.45], [7.05, 8.992, 23.508], [8.801, 1.349, 21.498], [1.698, 1.55, 19.304], [1.802, 4.062, 21.689], [10.489, 10.613, 19.765], [3.551, 3.742, 23.506], [3.551, 5.18, 21.976], [8.799, 7.846, 23.077], [5.302, 2.597, 23.08], [3.552, 1.3, 23.45], [8.87, 1.633, 19.38], [1.796, 1.342, 21.501], [10.156, 9.138, 16.507], [5.993, 0.838, 17.715], [7.05, 10.434, 21.983], [3.444, 3.901, 17.476], [1.929, 10.584, 17.873], [0.315, 7.807, 19.049], [8.8, 2.596, 23.084], [7.16, 2.663, 19.409], [9.089, 5.648, 17.637], [7.054, 1.302, 23.458], [7.02, 0.144, 19.908], [10.54, 4.459, 15.658], [1.774, 6.484, 19.404], [7.046, 9.687, 18.268], [0.852, 1.062, 12.45], [6.792, 3.609, 15.276], [1.316, 5.384, 14.787], [10.58, 2.725, 19.436], [8.673, 6.709, 15.216], [5.42, 10.238, 13.728], [5.492, 8.522, 18.247], [0.771, 7.132, 14.731], [4.369, 4.092, 13.785], [8.813, 10.301, 15.764], [3.696, 6.781, 16.251], [4.87, 7.609, 15.171], [2.986, 5.236, 15.577], [9.998, 9.336, 18.401], [1.777, 5.125, 17.934], [1.231, 8.645, 15.631], [5.366, 3.393, 17.932], [7.378, 9.132, 16.154]]}, "run_times": ["melt and quench of 2 cells with the learned potential PET-MAD, 64 runs (163 atoms): 2,168 to 7,586 s each on 4 vCPUs (AMD EPYC, Intel Xeon).", "r²SCAN relaxation, 128 runs (163 atoms): 116 to 710 s each on 16 vCPUs (AMD EPYC, Intel Xeon).", "HSE06 single point, 4 runs (163 atoms): 454 to 679 s each on 16 vCPUs (AMD EPYC)."]}